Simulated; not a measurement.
{"material": "amorphous SiO₂/largely crystalline HfO₂ with an oxide layer of 50% Be and 50% Nb", "family": "dipole layers between amorphous silica and largely crystalline hafnia", "design": {"dopant": "Nb", "codopant": "Be", "share": 50}, "added_cations_1e14_per_cm2": {"Be": 3.63, "Nb": 3.63}, "method": "Learned potentials made this structure. NEP89 quenched the two films, and PET-MAD relaxed them, and then, with every mass set to 25 u, melted the middle of the stack at 5000 K, held it at 3200 K for 4.5 ps, cooled it to 1400 K in 9 ps and then to 100 K, and relaxed it. r²SCAN at 500 eV (PAW, Γ point, dipole correction) then relaxed it for up to 12 steps, towards 0.12 eV/Å. Atoms tagged 0 stayed where the potentials put them, and those tagged 2 moved as one body. The undoped stacks' and crystalline oxides' values were calculated beforehand in the DFT code, with the same PAW files. A threshold shift is the vacuum step of a blank, which is the same stack with a layer of HfO₂, less this stack's.", "check_against_measurements": "This method missed its check: for six elements, differences between mean shifts were 0.32 V off, where 0.25 was allowed and predicting no change gives 0.44. That supports a large change's direction, and not its size. The other quantities are unchecked. No measured shift was compared for Be. No measured shift was compared for Nb.", "limits": "There is no silicon channel, gate metal or fixed charge, and the layer was put at the interface by hand. The potentials have no explicit long-range electrostatics. PET-MAD's energies favour large dipoles more than r²SCAN's do, so it probably exaggerates differences between layers. The slab's free faces can set its gap. The melt's height is fixed by an assumed volume for each oxide, which the added thickness mostly repeats.", "note": "This is one small glass. Its step scatters from glass to glass by 0.6 to 1.2 V, depending on the layer, so only the mean of many is a prediction. A state's shares are as the DFT code divides it among the atoms, and another division would give other shares.", "zero_of_the_shifts": "The blank only adds HfO₂ to HfO₂, which should shift nothing, yet its vacuum step lies 0.26 ± 0.05 V from that of the stack with no layer, for an unknown cause. So the zero of these shifts is unsure by about that much, and those from the blank were mostly more negative than the measured ones. This layer's mean shift is negative from the blank and positive from the stack with no layer, so the calculation doesn't show which way it moves a threshold.", "threshold_shift_of_all_cells_V": {"mean": -0.103, "standard_error": 0.074, "cells": 126, "mean_from_the_stack_with_no_layer": 0.166}, "r2SCAN": {"vacuum_step_hafnia_less_silica_eV": -2.075, "slab_gap_eV": 3.035, "highest_filled_state_shares": {"O": 0.94, "Si": 0.0, "Hf": 0.03, "Be": 0.01, "Nb": 0.01}, "lowest_empty_state_shares": {"O": 0.34, "Si": 0.01, "Hf": 0.05, "Be": 0.0, "Nb": 0.6}, "threshold_shift_V": 0.55, "largest_force_left_eV_per_angstrom": 0.069, "dopants": {"Be": {"effective_coordination_number": 3.19, "oxygen_bond_angstrom": 1.603, "share_of_its_oxygens_on_Si": 0.75, "share_of_its_oxygens_on_Hf": 0.42}, "Nb": {"effective_coordination_number": 4.76, "oxygen_bond_angstrom": 1.942, "share_of_its_oxygens_on_Si": 0.29, "share_of_its_oxygens_on_Hf": 0.67}}, "Si_O_Si_bridges": 41, "oxygens_on_one_Si": 14, "O_O_bonds": 0}, "structure_from_the_learned_potentials": {"cell_angstrom": [10.5, 10.5, 29.0], "elements": "O Si Si O O O Si O O O O Si O Si Si O Si Si O O O Si Si O O O O O O O O O Si O O O Si Si O O O Si O O O O Si O Si O Si O O O O Si O O Si Si O O Si Si O O Si O Si O O O Hf O O Hf O O Hf O O O Hf Hf Hf O O Hf O O Hf O O Hf O O O Hf O O O O O O Hf Hf O O O O O O O O O O O Hf Hf O O O O O O Hf Hf O O Hf O O Hf Hf Hf O O O O Hf O Hf Hf Hf O O Be O Nb Be Nb Nb O Be O O O O O O O Nb Be O O O", "tags": "1101111001111010111110111011011110010100000000110000011001111100100100001221221122211221221112221111111221112112122212211121221222112222211112211111111111111111111111", "positions_angstrom": [[1.52, 2.764, 10.046], [1.544, 8.027, 9.618], [0.545, 3.571, 9.006], [0.935, 2.787, 12.77], [10.278, 4.517, 10.076], [7.331, 3.66, 12.914], [4.101, 4.689, 13.096], [4.433, 6.752, 5.419], [5.133, 9.379, 5.915], [8.756, 7.095, 14.345], [4.825, 5.45, 9.606], [9.816, 5.963, 10.571], [8.66, 0.385, 15.246], [8.955, 9.348, 7.055], [4.592, 1.15, 11.792], [5.259, 4.156, 5.475], [9.998, 6.66, 13.393], [7.381, 7.483, 15.086], [0.169, 8.032, 12.815], [7.583, 1.067, 9.765], [5.326, 5.142, 12.159], [8.358, 6.497, 8.309], [0.343, 9.447, 11.943], [5.377, 2.548, 11.668], [3.071, 3.957, 12.075], [4.256, 7.725, 7.856], [8.484, 6.497, 9.886], [9.413, 5.871, 12.108], [6.817, 6.023, 8.233], [4.89, 0.404, 13.206], [1.074, 7.041, 15.803], [9.001, 2.548, 16.842], [6.242, 0.09, 9.498], [9.848, 2.943, 8.031], [9.446, 10.3, 8.269], [3.713, 9.144, 19.679], [4.066, 5.213, 5.853], [2.086, 2.748, 11.61], [5.896, 3.523, 7.885], [5.955, 1.586, 5.96], [10.474, 4.151, 5.742], [6.244, 3.152, 6.339], [1.408, 8.662, 8.092], [2.59, 8.597, 5.852], [10.284, 9.016, 6.13], [8.441, 7.936, 7.629], [6.324, 3.893, 11.709], [9.527, 9.846, 10.977], [6.064, 0.06, 6.573], [7.864, 3.404, 6.153], [1.165, 8.214, 6.559], [2.559, 4.74, 5.405], [1.379, 4.453, 7.908], [7.238, 9.271, 9.58], [2.998, 1.413, 11.686], [1.242, 4.994, 6.357], [0.971, 6.608, 6.388], [2.709, 6.888, 9.607], [8.571, 1.969, 15.267], [8.607, 10.238, 9.71], [5.09, 0.178, 10.604], [6.926, 4.139, 10.232], [9.262, 3.897, 6.817], [3.867, 6.323, 8.646], [1.523, 9.16, 10.793], [5.434, 0.229, 8.073], [4.122, 8.143, 6.258], [0.315, 7.09, 10.044], [6.134, 4.733, 8.946], [9.126, 5.378, 7.459], [7.634, 10.082, 6.416], [3.843, 5.244, 7.452], [0.526, 2.489, 17.201], [5.559, 7.686, 21.778], [5.558, 10.409, 21.585], [1.588, 10.141, 16.148], [9.059, 7.686, 21.777], [7.311, 5.2, 23.539], [0.305, 7.511, 17.659], [5.65, 1.111, 17.984], [9.061, 10.409, 21.585], [0.308, 2.759, 23.589], [9.059, 3.907, 23.166], [9.132, 5.17, 19.486], [7.358, 2.146, 18.092], [3.808, 5.2, 23.54], [9.057, 2.435, 21.777], [3.713, 7.549, 18.312], [3.808, 8.008, 23.592], [7.308, 2.758, 23.595], [5.494, 10.163, 19.438], [7.424, 1.157, 19.92], [7.064, 2.55, 15.322], [9.06, 9.156, 23.168], [0.309, 8.008, 23.591], [0.31, 10.45, 23.542], [3.158, 9.325, 15.175], [1.963, 4.724, 19.45], [0.984, 4.079, 16.07], [5.418, 8.662, 17.971], [7.527, 3.785, 19.35], [7.288, 6.325, 19.945], [0.673, 0.55, 17.811], [0.308, 5.2, 23.54], [2.059, 3.906, 23.166], [7.178, 7.63, 18.245], [10.034, 8.758, 19.183], [8.432, 0.244, 17.814], [7.309, 10.449, 23.542], [3.072, 0.632, 17.425], [7.345, 9.089, 19.6], [9.06, 5.16, 21.582], [3.985, 3.853, 19.508], [2.06, 10.409, 21.585], [5.559, 5.16, 21.583], [5.559, 2.435, 21.779], [9.635, 2.634, 14.242], [5.559, 3.906, 23.166], [7.308, 6.571, 22.066], [0.381, 6.195, 19.94], [0.374, 5.367, 13.987], [9.0, 6.486, 17.93], [2.059, 2.434, 21.777], [7.779, 8.414, 16.408], [3.809, 2.759, 23.592], [3.808, 1.32, 22.068], [5.727, 4.834, 19.521], [7.309, 8.008, 23.593], [2.058, 5.16, 21.583], [2.059, 9.156, 23.167], [2.041, 2.828, 18.534], [3.843, 8.258, 12.588], [0.308, 6.57, 22.065], [5.56, 9.156, 23.168], [0.307, 1.32, 22.066], [2.058, 7.686, 21.775], [3.809, 10.45, 23.543], [5.783, 3.653, 17.575], [5.641, 6.154, 18.018], [2.16, 0.037, 19.264], [0.231, 0.879, 20.056], [7.308, 1.32, 22.068], [3.808, 6.571, 22.065], [3.968, 2.413, 17.978], [3.537, 3.957, 16.53], [3.757, 6.341, 19.901], [0.036, 3.799, 13.634], [1.068, 1.383, 15.368], [5.13, 5.046, 16.231], [0.462, 1.48, 13.772], [9.169, 10.312, 19.496], [4.526, 9.136, 13.876], [0.578, 0.118, 13.0], [6.542, 3.369, 14.161], [3.901, 6.493, 16.322], [1.97, 6.001, 17.884], [10.453, 3.878, 18.822], [5.079, 4.045, 14.388], [6.669, 6.086, 15.609], [3.828, 1.159, 19.875], [3.133, 5.592, 14.027], [2.038, 5.509, 15.621], [8.845, 9.814, 16.341], [10.306, 9.088, 16.443], [1.998, 8.718, 17.964], [6.236, 8.28, 14.282]]}, "structure_after_r2SCAN": {"cell_angstrom": [10.5, 10.5, 29.0], "elements": "O Si Si O O O Si O O O O Si O Si Si O Si Si O O O Si Si O O O O O O O O O Si O O O Si Si O O O Si O O O O Si O Si O Si O O O O Si O O Si Si O O Si Si O O Si O Si O O O Hf O O Hf O O Hf O O O Hf Hf Hf O O Hf O O Hf O O Hf O O O Hf O O O O O O Hf Hf O O O O O O O O O O O Hf Hf O O O O O O Hf Hf O O Hf O O Hf Hf Hf O O O O Hf O Hf Hf Hf O O Be O Nb Be Nb Nb O Be O O O O O O O Nb Be O O O", "tags": "1101111001111010111110111011011110010100000000110000011001111100100100001221221122211221221112221111111221112112122212211121221222112222211112211111111111111111111111", "positions_angstrom": [[1.554, 2.748, 9.982], [1.558, 8.028, 9.598], [0.545, 3.571, 9.006], [0.982, 2.804, 12.659], [10.307, 4.507, 10.09], [7.282, 3.322, 12.846], [4.214, 4.567, 13.021], [4.433, 6.752, 5.419], [5.133, 9.379, 5.915], [8.808, 7.052, 14.248], [4.826, 5.445, 9.614], [9.831, 5.962, 10.536], [8.787, 0.415, 14.914], [8.955, 9.348, 7.055], [4.594, 1.121, 11.689], [5.259, 4.156, 5.475], [10.068, 6.697, 13.298], [7.363, 7.492, 14.804], [0.191, 8.073, 12.727], [7.556, 1.059, 9.756], [5.459, 5.04, 12.132], [8.358, 6.497, 8.309], [0.375, 9.488, 11.878], [5.324, 2.52, 11.391], [3.101, 3.965, 12.017], [4.256, 7.725, 7.856], [8.49, 6.496, 9.885], [9.443, 5.852, 12.076], [6.817, 6.023, 8.233], [4.93, 0.505, 13.158], [1.058, 7.16, 15.553], [9.086, 2.564, 16.631], [6.244, 0.046, 9.483], [9.848, 2.943, 8.031], [9.446, 10.3, 8.269], [3.683, 9.303, 19.376], [4.066, 5.213, 5.853], [2.14, 2.744, 11.518], [5.896, 3.523, 7.885], [5.955, 1.586, 5.96], [10.474, 4.151, 5.742], [6.244, 3.152, 6.339], [1.408, 8.662, 8.092], [2.59, 8.597, 5.852], [10.284, 9.016, 6.13], [8.441, 7.936, 7.629], [6.377, 3.756, 11.616], [9.545, 9.923, 10.968], [6.064, 0.06, 6.573], [7.864, 3.404, 6.153], [1.165, 8.214, 6.559], [2.559, 4.74, 5.405], [1.379, 4.453, 7.908], [7.266, 9.252, 9.578], [3.001, 1.386, 11.61], [1.242, 4.994, 6.357], [0.971, 6.608, 6.388], [2.713, 6.883, 9.612], [8.662, 1.985, 15.064], [8.605, 10.256, 9.698], [5.091, 0.057, 10.591], [7.003, 4.129, 10.183], [9.262, 3.897, 6.817], [3.867, 6.323, 8.646], [1.535, 9.193, 10.736], [5.434, 0.229, 8.073], [4.122, 8.143, 6.258], [0.317, 7.1, 10.02], [6.134, 4.733, 8.946], [9.126, 5.378, 7.459], [7.634, 10.082, 6.416], [3.843, 5.244, 7.452], [0.582, 2.542, 16.988], [5.532, 7.802, 21.452], [5.53, 10.525, 21.259], [1.504, 10.172, 15.847], [9.031, 7.801, 21.451], [7.283, 5.315, 23.214], [0.263, 7.583, 17.428], [5.583, 1.189, 17.654], [9.034, 10.525, 21.259], [0.28, 2.875, 23.264], [9.031, 4.022, 22.84], [9.117, 5.256, 19.166], [7.283, 2.261, 17.652], [3.78, 5.316, 23.214], [9.029, 2.551, 21.451], [3.656, 7.708, 18.035], [3.78, 8.124, 23.266], [7.281, 2.874, 23.269], [5.49, 10.283, 19.129], [7.393, 1.272, 19.558], [7.101, 2.425, 15.312], [9.032, 9.272, 22.842], [0.282, 8.124, 23.265], [0.282, 10.566, 23.216], [3.183, 9.381, 15.046], [1.956, 4.825, 19.167], [0.926, 4.169, 15.848], [5.391, 8.752, 17.71], [7.531, 3.886, 18.938], [7.254, 6.41, 19.636], [0.548, 0.562, 17.542], [0.28, 5.316, 23.214], [2.032, 4.021, 22.84], [7.151, 7.739, 17.976], [9.955, 8.868, 18.905], [8.321, 0.271, 17.445], [7.281, 10.564, 23.216], [2.941, 0.794, 17.132], [7.318, 9.195, 19.319], [9.033, 5.275, 21.256], [3.972, 3.989, 19.212], [2.032, 10.524, 21.259], [5.532, 5.276, 21.258], [5.532, 2.551, 21.453], [9.643, 2.771, 14.069], [5.532, 4.022, 22.841], [7.281, 6.687, 21.74], [0.345, 6.346, 19.614], [0.564, 5.436, 13.785], [8.96, 6.574, 17.631], [2.032, 2.55, 21.451], [7.695, 8.452, 16.116], [3.781, 2.875, 23.266], [3.781, 1.435, 21.742], [5.739, 4.916, 19.181], [7.282, 8.123, 23.268], [2.03, 5.275, 21.257], [2.031, 9.271, 22.841], [2.023, 2.873, 18.37], [3.794, 8.414, 12.454], [0.28, 6.686, 21.739], [5.532, 9.272, 22.842], [0.28, 1.436, 21.741], [2.031, 7.802, 21.449], [3.781, 10.566, 23.217], [5.711, 3.737, 17.237], [5.642, 6.228, 17.681], [2.108, 0.169, 18.965], [0.192, 1.045, 19.741], [7.28, 1.436, 21.742], [3.781, 6.687, 21.74], [3.94, 2.502, 17.721], [3.414, 4.154, 16.382], [3.701, 6.471, 19.587], [0.122, 3.859, 13.504], [1.102, 1.496, 15.169], [4.997, 5.205, 15.919], [0.529, 1.536, 13.624], [9.143, 10.464, 19.126], [4.552, 9.206, 13.749], [0.666, 0.113, 12.98], [6.47, 3.11, 14.097], [3.835, 6.709, 16.126], [1.902, 6.097, 17.594], [10.484, 4.007, 18.546], [5.046, 3.768, 14.28], [6.57, 6.099, 15.221], [3.823, 1.29, 19.566], [3.462, 5.579, 14.048], [2.003, 5.597, 15.447], [8.81, 9.852, 16.037], [10.233, 9.112, 16.175], [1.931, 8.838, 17.709], [6.289, 8.318, 13.941]]}, "run_times": ["melt and quench of 2 cells with the learned potential PET-MAD, 64 runs (166 atoms): 3,505 to 8,430 s each on 4 vCPUs (AMD EPYC).", "r²SCAN relaxation, 128 runs (166 atoms): 115 to 928 s each on 16 vCPUs (AMD EPYC, Intel Xeon).", "HSE06 single point, 4 runs (166 atoms): 408 to 660 s each on 16 vCPUs (AMD EPYC, Intel Xeon)."]}